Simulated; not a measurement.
{"subject": "Diffusion of one Co adatom on Mo(110) with Bi in a quarter of its top layer", "series": ["Adatoms on Mo(110) with Bi in a quarter of its top layer, in which the adatom changes", "Co adatoms on Mo(110), with a solute in a quarter of its top layer, in which the solute changes"], "substrate": "The cell has Bi₄Mo₆₀ and one adatom, in 10.89 × 10.89 Å at 109°, and is 22.2 Å high. It was cut from the bcc crystal (a = 3.143 Å in r²SCAN+rVV10), with close-packed rows along x, and its lowest 32 atoms are held. The added element's arrangement is a chosen model, p(2×2), and wasn't compared with others, such as mixed, clustered or misfitted ones. The clean slab was relaxed in each semilocal method, also from one random shake, which found nothing lower by over 0.02 eV. No other reconstruction was tried, whatever the real face does.", "method": {"r²SCAN+rVV10": "Plane-wave PAW in the DFT code, with a cutoff of 510 eV (the middle of a smooth one), 3 × 3 k-points centred on Γ, Gaussian smearing of 0.15 eV extrapolated to zero, and a dipole correction. Spin is collinear, with a free moment. Each site and saddle is converged to 0.03 eV/Å on DFT's own forces, and each saddle's DFT curvature along its path is negative or nearly zero, unless a doubt says otherwise. Forces had an SCF tolerance of 1e-6 eV an atom, which is looser than the default. Each energy had the default, and the program's search for lower electronic states.", "PBEsol": "Converged in the same way at its own lattice constant (-0.4%), with a cutoff of 420 eV. Its points began at r²SCAN+rVV10's, and it had no search of its own for other sites or paths.", "RPBE": "Converged in the same way at its own lattice constant (+1.0%), with a cutoff of 420 eV. Its points began at r²SCAN+rVV10's, and it had no search of its own for other sites or paths.", "search": "The learned potential PET-OMat-S v1.0.0, corrected to this case's 45 r²SCAN+rVV10 points, proposed the structures. From 14 unlike places it found 3 sites and traced 4 paths between sites, and 5 exchanges with one surface atom, of which DFT followed the lowest if it came within about 0.6 eV of the hops. Every energy here is DFT's, but which sites a saddle joins, and the stability of each point in other directions, rest on that corrected potential.", "left_out": "The energies have no zero-point or thermal part, and no spin–orbit coupling. The cell is neutral, and the surface has no defects but those named."}, "known_errors": ["No measurement on a strained, capped, alloyed or partly covered metal was compared. Against 87 measured barriers on flat faces, mostly of metals, r²SCAN+rVV10's median error is 26% (0.08 eV), more often too high than too low, which misses our mark of 20%. Between cases that share an adatom or a substrate and differ by over 0.1 eV, it has the right order in 169 of 186 pairs, with a mean error of 47% of the mean difference. The measurements have errors too, and those of different laboratories sometimes differ severalfold. On the 67 that all three have, the median errors are 25% in r²SCAN+rVV10, 26% in PBEsol and 19% in RPBE.", "Against 26 measured adsorption energies of metal atoms, nearly all on metals, r²SCAN+rVV10's median error is 26% (0.53 eV; always guessing the measured median gives 15%), and it binds too strongly in 21. That misses our mark of 10%.", "A harder search from other starts, begun on another potential, was made for 24 random cases of this sort. It changed none of 31 barriers by over 0.03 eV, and 2 more had a value in only one of the searches. Rearranged structures are only met by chance, and it met one over 0.1 eV below the usual search's lowest in 1 of those cases. In one its lowest site was 1.6 eV (20%) higher.", "In 15 random cases on flat metals, two more layers with a finer k-mesh and more vacuum changed barriers by a mean of 0.01 eV (2% of their mean size) and at most 0.03 eV, and adsorption energies by a mean of 0.04 eV (1% or less of their mean size) and at most 0.14 eV. In 1 case the larger cell gave no barrier. In one more the two cells' lowest sites were unlike structures, 2.8 eV apart.", "In 11 random cases on flat metals, a wider cell changed barriers by a mean of 0.01 eV (3% of their mean size) and at most 0.07 eV, and adsorption energies by a mean of 0.04 eV (1% of their mean size) and at most 0.11 eV. In one more the two cells' lowest sites were unlike structures, 1.1 eV apart."], "meanings": "An adsorption energy is from the clean slab and the free atom, and is negative where the atom binds. A barrier for hopping is the highest saddle on the lowest route that was found from the adatom's lowest site to a copy of it, less that site's energy. A structure counts as rearranged, and not as a site, if an atom of the slab has left its place, or if the adatom lies over 2 Å below where it would touch the slab from above (by covalent radii).", "doubts": ["Some of these results are doubtful; see the notes after them."], "energies_eV": {"barrier for hopping, in the easiest direction": {"r²SCAN+rVV10": 0.934, "PBEsol": 1.19, "RPBE": 1.087}, "adsorption energy": {"r²SCAN+rVV10": -3.457, "PBEsol": -4.45, "RPBE": -3.181}, "energy after an exchange, from the adatom's lowest site": {"r²SCAN+rVV10": -1.858}, "adsorption energy in the rearranged structure": {"r²SCAN+rVV10": -5.315}}, "not_found": ["The barrier for exchange with a surface atom isn't given in r²SCAN+rVV10, PBEsol and RPBE. Its saddle lies 0.23, 0.22 and 0.22 eV above the lowest site, but it begins at another site, and in r²SCAN+rVV10 the lowest way to there that was traced takes about 0.38 eV."], "agreement_between_methods": ["The barrier for hopping spans 0.256 eV among these 3 methods, or 24% of their mean size.", "The adsorption energy spans 1.269 eV among these 3 methods, or 34% of their mean size.", "They agree on the sign of each energy that more than one of them gives."], "rates_per_second": {"about": "At 25, 100, 250 and 400 °C, for crossing one copy of that saddle from the site that its barrier counts from, by transition-state theory with no tunnelling or recrossing. Every method takes r²SCAN+rVV10's prefactors, which treat the adatom alone, on a held slab, as a quantum harmonic oscillator. The prefactors haven't been checked against measurements, and an error of 0.1 eV in a barrier changes a rate 49-fold at 25 °C and 5.6-fold at 400 °C.", "hopping, in the easiest direction": {"prefactor": "5.2e12, 5.1e12, 5.1e12, 5.1e12 (from vibrations of 2.8, 3.3 and 4.8 THz at the site, and 1.7 and 5.2 THz across the saddle)", "r²SCAN+rVV10": "8.4e-4, 1.2e0, 5.1e3, 5.2e5", "PBEsol": "4.0e-8, 4.3e-4, 1.8e1, 6.3e3", "RPBE": "2.2e-6, 1.1e-2, 1.7e2, 3.7e4", "fastest_over_slowest": "2.1e4, 2.9e3, 2.9e2, 83"}}, "routes_in_r²SCAN+rVV10": {"barrier for hopping, in the easiest direction": "Routes of this height span the whole plane. On the corrected potential one of them has 3 moves, of 3.3, 2.2 and 2.2 Å, and advances by (1.8, -5.1) Å."}, "sites_and_saddles_in_r²SCAN+rVV10": {"lowest site": {"place": "0.2 Å from a threefold site", "nearest_neighbours_A": "1 Mo at 2.50, 1 Mo at 2.51, 1 Mo at 2.53, 1 Bi at 2.81", "height_over_the_clean_slab's_outermost_atom_A": 0.86, "most_displaced_atom_of_the_slab": "Bi, by 0.30 Å", "adatom's_Bader_charge_e": -0.19, "adatom's_Hirshfeld_moment_muB": 1.93, "cell's_moment_muB": 1.94, "change_in_the_work_function_eV": -0.16, "atoms_around_the_adatom_A": "Co 0.00 0.00 0.00; Mo -1.40 -1.02 -1.81; Mo 0.50 1.67 -1.81; Mo 1.44 -1.01 -1.82; Bi -2.24 1.59 -0.56; Bi -0.38 -3.59 -0.95; Bi 3.27 1.57 -0.95; Mo -0.46 0.33 -3.92"}, "saddle of the hop": {"energy_over_the_lowest_site_eV": 0.934, "place": "the site atop an atom", "nearest_neighbours_A": "1 Mo at 2.38", "height_over_the_clean_slab's_outermost_atom_A": 1.35, "most_displaced_atom_of_the_slab": "Bi, by 0.18 Å", "adatom's_Bader_charge_e": 0.08, "adatom's_Hirshfeld_moment_muB": 2.05, "cell's_moment_muB": 2.1, "change_in_the_work_function_eV": -0.29, "adatom's_rough_share_of_the_motion_along_the_path": 0.97, "atoms_around_the_adatom_A": "Co 0.00 0.00 0.00; Mo -0.06 0.04 -2.37; Bi 2.64 0.03 -1.17; Bi -2.76 0.03 -1.18; Mo 0.86 -2.49 -2.32; Mo -0.97 2.57 -2.32; Mo 1.77 2.55 -2.32; Mo -1.88 -2.49 -2.33"}, "saddle of the exchange, whose barrier isn't given": {"energy_over_the_lowest_site_eV": 0.229, "nearest_neighbours_A": "1 Mo at 2.39, 2 Mo at 2.40, 1 Bi at 2.55", "height_over_the_clean_slab's_outermost_atom_A": 0.31, "most_displaced_atom_of_the_slab": "Bi, by 1.37 Å, with its neighbours 1 Co at 2.55, 1 Mo at 2.87, 2 Mo at 2.93 Å", "adatom's_Bader_charge_e": -0.34, "adatom's_Hirshfeld_moment_muB": 1.51, "cell's_moment_muB": 1.12, "change_in_the_work_function_eV": 0.1, "adatom's_rough_share_of_the_motion_along_the_path": 0.41, "atoms_around_the_adatom_A": "Co 0.00 0.00 0.00; Mo -1.18 -1.66 -1.26; Mo 1.72 -1.09 -1.28; Mo -1.60 1.26 -1.28; Bi 1.43 2.03 0.59; Mo -0.09 -0.13 -3.36; Mo 3.51 1.16 -1.29; Mo -0.08 3.69 -1.29"}, "end of the exchange": {"energy_over_the_lowest_site_eV": -1.858, "nearest_neighbours_A": "1 Mo at 2.49, 1 Bi at 2.56, 2 Mo at 2.58, 1 Mo at 2.60, 2 Mo at 2.71, 2 Mo at 2.90", "height_over_the_clean_slab's_outermost_atom_A": -1.14, "most_displaced_atom_of_the_slab": "Bi, by 1.57 Å, with its neighbours 1 Co at 2.56, 1 Mo at 2.94, 2 Mo at 2.99 Å", "adatom's_Bader_charge_e": -0.41, "adatom's_Hirshfeld_moment_muB": 1.6, "cell's_moment_muB": 1.95, "change_in_the_work_function_eV": 0.04, "atoms_around_the_adatom_A": "Co 0.00 0.00 0.00; Mo -0.87 -1.23 -1.98; Bi 0.69 0.98 2.26; Mo 0.92 -2.41 0.16; Mo -2.58 0.07 0.16; Mo 0.99 1.40 -1.95; Mo 2.70 0.11 0.22; Mo -0.80 2.58 0.22; Mo -1.71 1.33 -1.92; Mo 1.82 -1.17 -1.92; Mo -1.76 -2.49 0.15; Mo 1.89 2.68 0.19; Mo 0.06 0.08 -4.16"}, "other site 1": {"energy_over_the_lowest_site_eV": 0.147, "nearest_neighbours_A": "1 Mo at 2.32, 1 Mo at 2.50, 1 Mo at 2.51, 1 Bi at 2.54", "height_over_the_clean_slab's_outermost_atom_A": 0.56, "most_displaced_atom_of_the_slab": "Bi, by 1.01 Å, with its neighbours 1 Co at 2.54, 1 Mo at 2.86, 1 Mo at 2.87, 1 Mo at 2.92, 1 Mo at 3.24, 1 Mo at 3.25 Å", "adatom's_Bader_charge_e": -0.34, "adatom's_Hirshfeld_moment_muB": 1.54, "cell's_moment_muB": 1.1, "change_in_the_work_function_eV": -0.03, "atoms_around_the_adatom_A": "Co 0.00 0.00 0.00; Mo 1.01 1.41 -1.54; Mo -1.87 0.75 -1.47; Mo 1.34 -1.53 -1.47; Bi -1.45 -2.08 0.07; Mo -0.07 -0.11 -3.63; Mo 0.07 3.83 -1.53; Mo 3.61 1.33 -1.53"}}, "clean_surface": {"work_function_eV": {"r²SCAN+rVV10": 4.2, "PBEsol": 4.16, "RPBE": 3.94}}, "free_atom": {"moment_muB": {"r²SCAN+rVV10": 3.0, "PBEsol": 3.0, "RPBE": 3.0}}, "notes_on_the_results": {"doubts": ["r²SCAN+rVV10 converged on a lower minimum than the one given, which the search's last paths don't include, so it may have missed a lower site.", "The search met a structure in which the atom has gone beneath the surface, or displaced or reacted with its atoms, and which is 1.86 eV lower in r²SCAN+rVV10. So any barriers are those of a metastable adatom, and the barrier to that structure, which isn't given in r²SCAN+rVV10, may be lower.", "The methods give the adatom unlike spins at its lowest site, with 1.9 μB in r²SCAN+rVV10, 0.8 μB in PBEsol and 1.3 μB in RPBE."]}, "run_times": ["r²SCAN+rVV10 relaxation of a bulk metal in the DFT code (1 atoms): 9 s on 8 vCPUs (AMD EPYC).", "r²SCAN+rVV10 relaxation of a clean slab (64 atoms): 421 s on 16 vCPUs (AMD EPYC).", "search for sites and paths on the learned potential PET-OMat-S v1.0.0 (65 atoms): 439 s on 8 vCPUs (AMD EPYC).", "r²SCAN+rVV10 single points that steer the search in the DFT code, 10 runs (65 atoms): 338 to 2,002 s each on 16 vCPUs (AMD EPYC, AMD EPYC 9755, Intel Xeon, Intel Xeon 6975P-C).", "search for sites and paths on the learned potential PET-OMat-S v1.0.0, corrected to the DFT points so far, 6 runs (65 atoms): 263 to 513 s each on 8 vCPUs (AMD EPYC).", "r²SCAN+rVV10 points that settle a minimum, and its search for lower states, in the DFT code, 3 runs (65 atoms): 894 to 1,573 s each on 16 vCPUs (AMD EPYC, Intel Xeon).", "r²SCAN+rVV10 points that settle a saddle, and its search for lower states, in the DFT code, 2 runs (65 atoms): 3,563 to 3,761 s each on 16 vCPUs (AMD EPYC, Intel Xeon).", "r²SCAN+rVV10 single point of a clean slab, with the search for lower states, in the DFT code (64 atoms): 826 s on 16 vCPUs (AMD EPYC 9755).", "r²SCAN+rVV10 states of a free atom in the DFT code (1 atoms): 152 s on 8 vCPUs (AMD EPYC).", "r²SCAN+rVV10 single points for the adatom's vibrations in the DFT code, 2 runs (65 atoms): 1,618 to 4,327 s each on 16 vCPUs (AMD EPYC, AMD EPYC 9755).", "PBEsol relaxation of a bulk metal in the DFT code (1 atoms): 7 s on 8 vCPUs (AMD EPYC).", "PBEsol relaxation of a clean slab, 2 runs (64 atoms): 39 to 315 s each on 16 vCPUs (AMD EPYC).", "PBEsol single point of a clean slab, with the search for lower states, in the DFT code (64 atoms): 438 s on 16 vCPUs (Intel Xeon).", "PBEsol states of a free atom in the DFT code (1 atoms): 26 s on 8 vCPUs (AMD EPYC).", "PBEsol points that settle a minimum, and its search for lower states, in the DFT code, 2 runs (65 atoms): 407 to 577 s each on 16 vCPUs (AMD EPYC).", "PBEsol points that settle a saddle, and its search for lower states, in the DFT code, 2 runs (65 atoms): 568 to 1,640 s each on 16 vCPUs (AMD EPYC, Intel Xeon).", "RPBE relaxation of a bulk metal in the DFT code (1 atoms): 7 s on 8 vCPUs (AMD EPYC).", "RPBE relaxation of a clean slab, 2 runs (64 atoms): 39 to 368 s each on 16 vCPUs (AMD EPYC, Intel Xeon).", "RPBE single point of a clean slab, with the search for lower states, in the DFT code (64 atoms): 278 s on 16 vCPUs (AMD EPYC).", "RPBE states of a free atom in the DFT code (1 atoms): 30 s on 8 vCPUs (AMD EPYC).", "RPBE points that settle a minimum, and its search for lower states, in the DFT code, 2 runs (65 atoms): 607 to 679 s each on 16 vCPUs (AMD EPYC, Intel Xeon).", "RPBE points that settle a saddle, and its search for lower states, in the DFT code, 2 runs (65 atoms): 656 to 713 s each on 16 vCPUs (AMD EPYC).", "r²SCAN+rVV10 points that settle a minimum, and its search for lower states, in the DFT code (65 atoms): 75 s on one H100."]}